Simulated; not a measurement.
{"material": "Pt₃Sn(111) on TaSi₂(10−11) (C40 structure)", "family": "metal films on ceramics with which they would react", "design": {"metal": "Pt3Sn(111)", "substrate": "TaSi2(10-11)"}, "interface": "Pt₃Sn(111) on TaSi₂(10−11) (C40 structure)", "metal_structure": "L1₂", "model": "A clean film on a clean face, at 0 K. It is strained to a common cell with at least six of its atoms to a layer, and never to a smaller one or a multiple of that, even where the two lattices match, so it usually meets the face at many different sites. The work of adhesion is the work to part them, or twice the metal's surface energy if that is less. The contact angle follows from it by the Young–Dupré equation.", "method": "r²SCAN+rVV10 with PAW at 450 eV, in the DFT code. The learned potential PET-MAD searched for the face's reconstruction and the film's placing, and DFT relaxed the lowest that it found, with the ceramic's lower half held and the film's outer layers rigid. There is no dipole correction. Each material's crystal and surface energy, and an insulator's band edges, were calculated once beforehand, and aren't among this design's timed runs.", "check_against_measurements": {"summary": "This method failed its check. On 45 pairs that would react, changes in the work of adhesion were 1.3 J/m² from those of liquid drops, mostly read at second hand, where 0.45 was allowed and predicting none gives 0.94. Under half of the large changes had the right sign. The drops' works were divided by 0.78, for temperature. A real drop lies on the products of its reaction, while this film lies on the unreacted crystal. The angle was not scored, and the height and any barrier are unchecked.", "properties": {}}, "warnings": ["To fit the cell, the film is strained by over 7% in one direction, far more than a thick film would hold. The work to part is that strained film's, while the metal's surface energy, which sets the contact angle and caps the work of adhesion, is the unstrained one.", "The film is perfectly ordered, and none of its elements is let gather at a face. Its contact angle is only formal."], "caution": "Some of these results are doubtful; see the notes after them.", "work_of_adhesion_J_per_m2": 3.42, "work_to_part_J_per_m2": 3.51, "work_to_part_before_sides_relax_J_per_m2": 4.32, "work_to_part_by_PET_MAD_J_per_m2": 2.99, "given_back_as_sides_relax_J_per_m2": {"film": 0.71, "ceramic": 0.11}, "contact_angle_degrees": 0, "metal_surface_energy_J_per_m2": 1.71, "ceramic_surface_energy_mean_of_both_faces_J_per_m2": 2.44, "first_layer_above_highest_ceramic_atom_angstrom": 1.61, "first_layer_to_nearest_ceramic_atom": {"Pt–Si": {"least_angstrom": 2.32, "mean_angstrom": 2.47, "film_atoms": 12, "film_atoms_near_the_least": 11, "near_means_within_angstrom": 0.35}, "Pt–Ta": {"least_angstrom": 2.68, "mean_angstrom": 2.91, "film_atoms": 12, "film_atoms_near_the_least": 9, "near_means_within_angstrom": 0.35}, "Sn–Si": {"least_angstrom": 2.78, "mean_angstrom": 2.99, "film_atoms": 4, "film_atoms_near_the_least": 3, "near_means_within_angstrom": 0.35}, "Sn–Ta": {"least_angstrom": 2.86, "mean_angstrom": 3.13, "film_atoms": 4, "film_atoms_near_the_least": 3, "near_means_within_angstrom": 0.35}}, "in_the_top_angstrom_of_a_cell_of_the_bare_face": "2 Si and 1 Ta", "area_angstrom2": 110.8, "film_principal_strains": [0.083, -0.0816], "angle_as_laid_between_film_shortest_in_plane_bond_and_face_shortest_repeat_degrees": 19.9, "k_mesh": [3, 3, 1], "crystals": ["TaSi₂ is indexed in P6422, with a = 4.767 Å, c = 6.556 Å, as DFT relaxed it. It started from the Crystallography Open Database's entry 1532207, which PET-MAD relaxed first.", "Pt₃Sn is indexed in Pm-3m, with a = 4.010 Å, as DFT relaxed it. It started from the Crystallography Open Database's entry 1523555, which PET-MAD relaxed first."], "structure_relaxed_by_PET_MAD": {"cell_angstrom": [[-5.302, -9.112, 0.0], [9.507, -4.556, 0.0], [0.0, 0.0, 29.69]], "elements": ["Si", "Si", "Si", "Si", "Si", "Si", "Si", "Si", "Si", "Si", "Si", "Si", "Ta", "Ta", "Ta", "Ta", "Ta", "Ta", "Ta", "Ta", "Ta", "Si", "Si", "Si", "Si", "Si", "Si", "Si", "Si", "Si", "Si", "Si", "Si", "Si", "Si", "Si", "Si", "Si", "Si", "Ta", "Ta", "Ta", "Ta", "Ta", "Ta", "Ta", "Ta", "Ta", "Si", "Si", "Si", "Si", "Si", "Si", "Si", "Si", "Si", "Si", "Si", "Si", "Si", "Si", "Si", "Si", "Si", "Si", "Ta", "Ta", "Ta", "Ta", "Ta", "Ta", "Ta", "Ta", "Ta", "Si", "Si", "Si", "Si", "Si", "Si", "Pt", "Pt", "Pt", "Pt", "Pt", "Pt", "Pt", "Pt", "Pt", "Pt", "Pt", "Pt", "Sn", "Sn", "Sn", "Sn", "Pt", "Pt", "Pt", "Pt", "Pt", "Pt", "Pt", "Pt", "Pt", "Pt", "Pt", "Pt", "Sn", "Sn", "Sn", "Sn", "Pt", "Pt", "Pt", "Pt", "Pt", "Pt", "Pt", "Pt", "Pt", "Pt", "Pt", "Pt", "Sn", "Sn", "Sn", "Sn", "Pt", "Pt", "Pt", "Pt", "Pt", "Pt", "Pt", "Pt", "Pt", "Pt", "Pt", "Pt", "Sn", "Sn", "Sn", "Sn"], "positions_angstrom": [[1.643, -8.178, 5.619], [0.242, -3.622, 5.619], [3.045, -12.734, 5.619], [-0.292, -9.521, 5.5], [-1.694, -4.965, 5.5], [6.411, -4.965, 5.5], [-3.627, -8.515, 6.242], [4.478, -8.515, 6.242], [3.077, -3.959, 6.242], [-1.061, -6.675, 6.922], [7.044, -6.675, 6.922], [0.34, -11.23, 6.922], [1.32, -5.803, 6.799], [-0.082, -1.247, 6.799], [2.721, -10.358, 6.799], [5.961, -10.603, 7.307], [4.559, -6.047, 7.307], [-2.145, -10.603, 7.307], [0.306, -8.611, 8.021], [-1.096, -4.055, 8.021], [7.01, -4.055, 8.021], [4.19, -12.428, 7.916], [2.788, -7.872, 7.916], [1.387, -3.316, 7.916], [-2.238, -8.169, 8.404], [5.867, -8.169, 8.404], [4.466, -3.614, 8.404], [4.122, -9.892, 9.058], [2.72, -5.336, 9.058], [1.318, -0.78, 9.058], [0.293, -6.053, 9.158], [8.398, -6.053, 9.158], [1.695, -10.609, 9.158], [-2.153, -5.642, 9.733], [5.953, -5.642, 9.733], [-0.751, -10.197, 9.733], [1.706, -8.262, 10.234], [0.304, -3.706, 10.234], [3.107, -12.818, 10.234], [-3.931, -7.443, 10.262], [4.174, -7.443, 10.262], [2.772, -2.887, 10.262], [-0.771, -7.714, 10.872], [7.335, -7.717, 10.862], [5.915, -3.171, 10.838], [1.689, -5.702, 11.459], [0.276, -1.153, 11.444], [3.098, -10.241, 11.409], [5.604, -9.541, 11.467], [4.187, -5.012, 11.48], [-2.516, -9.551, 11.464], [-0.82, -5.214, 11.996], [7.283, -5.236, 11.949], [0.6, -9.78, 11.972], [-2.562, -6.954, 12.556], [5.542, -6.973, 12.59], [4.141, -2.406, 12.564], [4.483, -12.222, 12.565], [3.091, -7.694, 12.61], [1.702, -3.133, 12.606], [0.633, -7.279, 13.27], [-0.786, -2.749, 13.284], [2.021, -11.82, 13.143], [4.488, -9.875, 13.713], [3.163, -5.276, 13.867], [-3.596, -9.825, 13.763], [-1.146, -9.084, 13.744], [-2.585, -4.55, 13.817], [5.57, -4.516, 13.71], [0.667, -4.746, 14.326], [8.726, -4.762, 14.226], [2.033, -9.335, 14.333], [-3.665, -7.309, 14.799], [4.496, -7.475, 14.882], [3.118, -2.736, 14.9], [-1.126, -6.601, 15.008], [6.944, -6.484, 15.017], [0.337, -11.251, 15.002], [1.973, -6.809, 15.292], [0.622, -2.251, 15.279], [3.233, -11.514, 15.214], [-0.744, -18.96, 16.418], [8.798, -16.533, 17.242], [4.528, -20.107, 16.998], [3.305, -15.07, 16.946], [1.762, -19.848, 17.038], [1.444, -13.253, 16.232], [6.999, -21.53, 17.268], [6.109, -15.72, 17.346], [1.232, -17.114, 16.802], [1.995, -10.731, 17.089], [6.725, -18.418, 16.744], [7.23, -13.581, 16.289], [4.75, -12.859, 17.264], [-0.418, -14.949, 17.355], [9.565, -13.644, 17.247], [3.897, -17.623, 17.362], [2.754, -12.483, 19.147], [7.259, -19.734, 19.47], [7.729, -14.27, 19.234], [2.177, -18.04, 19.439], [5.218, -13.425, 19.727], [-0.212, -16.902, 19.332], [10.114, -15.399, 19.554], [4.743, -18.89, 19.606], [5.143, -10.704, 19.215], [0.134, -13.573, 19.567], [10.221, -12.484, 19.53], [4.642, -16.15, 19.582], [2.225, -15.164, 19.532], [2.909, -9.434, 19.549], [7.183, -17.036, 19.532], [7.644, -11.622, 19.57], [5.924, -11.77, 21.875], [0.897, -15.186, 21.875], [10.678, -14.048, 21.875], [5.65, -17.464, 21.875], [3.548, -10.63, 21.875], [8.027, -18.603, 21.875], [8.301, -12.908, 21.875], [3.273, -16.325, 21.875], [3.41, -13.478, 21.875], [-1.617, -16.895, 21.875], [8.164, -15.756, 21.875], [3.136, -19.173, 21.875], [0.759, -18.034, 21.875], [1.034, -12.339, 21.875], [5.513, -20.312, 21.875], [5.787, -14.617, 21.875], [-0.871, -18.224, 24.19], [8.91, -17.085, 24.19], [3.883, -20.502, 24.19], [4.157, -14.807, 24.19], [1.506, -19.363, 24.19], [1.78, -13.668, 24.19], [6.259, -21.641, 24.19], [6.534, -15.946, 24.19], [1.643, -16.515, 24.19], [1.918, -10.82, 24.19], [6.397, -18.793, 24.19], [6.671, -13.098, 24.19], [4.294, -11.959, 24.19], [-0.734, -15.376, 24.19], [9.048, -14.237, 24.19], [4.02, -17.654, 24.19]]}, "structure_relaxed_by_DFT": {"cell_angstrom": [[-5.302, -9.112, 0.0], [9.507, -4.556, 0.0], [0.0, 0.0, 29.69]], "elements": ["Si", "Si", "Si", "Si", "Si", "Si", "Si", "Si", "Si", "Si", "Si", "Si", "Ta", "Ta", "Ta", "Ta", "Ta", "Ta", "Ta", "Ta", "Ta", "Si", "Si", "Si", "Si", "Si", "Si", "Si", "Si", "Si", "Si", "Si", "Si", "Si", "Si", "Si", "Si", "Si", "Si", "Ta", "Ta", "Ta", "Ta", "Ta", "Ta", "Ta", "Ta", "Ta", "Si", "Si", "Si", "Si", "Si", "Si", "Si", "Si", "Si", "Si", "Si", "Si", "Si", "Si", "Si", "Si", "Si", "Si", "Ta", "Ta", "Ta", "Ta", "Ta", "Ta", "Ta", "Ta", "Ta", "Si", "Si", "Si", "Si", "Si", "Si", "Pt", "Pt", "Pt", "Pt", "Pt", "Pt", "Pt", "Pt", "Pt", "Pt", "Pt", "Pt", "Sn", "Sn", "Sn", "Sn", "Pt", "Pt", "Pt", "Pt", "Pt", "Pt", "Pt", "Pt", "Pt", "Pt", "Pt", "Pt", "Sn", "Sn", "Sn", "Sn", "Pt", "Pt", "Pt", "Pt", "Pt", "Pt", "Pt", "Pt", "Pt", "Pt", "Pt", "Pt", "Sn", "Sn", "Sn", "Sn", "Pt", "Pt", "Pt", "Pt", "Pt", "Pt", "Pt", "Pt", "Pt", "Pt", "Pt", "Pt", "Sn", "Sn", "Sn", "Sn"], "positions_angstrom": [[1.643, -8.178, 5.619], [0.242, -3.622, 5.619], [3.045, -12.734, 5.619], [-0.292, -9.521, 5.5], [-1.694, -4.965, 5.5], [6.411, -4.965, 5.5], [-3.627, -8.515, 6.242], [4.478, -8.515, 6.242], [3.077, -3.959, 6.242], [-1.061, -6.675, 6.922], [7.044, -6.675, 6.922], [0.34, -11.23, 6.922], [1.32, -5.803, 6.799], [-0.082, -1.247, 6.799], [2.721, -10.358, 6.799], [5.961, -10.603, 7.307], [4.559, -6.047, 7.307], [-2.145, -10.603, 7.307], [0.306, -8.611, 8.021], [-1.096, -4.055, 8.021], [7.01, -4.055, 8.021], [4.19, -12.428, 7.916], [2.788, -7.872, 7.916], [1.387, -3.316, 7.916], [-2.238, -8.169, 8.404], [5.867, -8.169, 8.404], [4.466, -3.614, 8.404], [4.122, -9.892, 9.058], [2.72, -5.336, 9.058], [1.318, -0.78, 9.058], [0.293, -6.053, 9.158], [8.398, -6.053, 9.158], [1.695, -10.609, 9.158], [-2.153, -5.642, 9.733], [5.953, -5.642, 9.733], [-0.751, -10.197, 9.733], [1.706, -8.262, 10.234], [0.304, -3.706, 10.234], [3.107, -12.818, 10.234], [-3.931, -7.443, 10.262], [4.174, -7.443, 10.262], [2.772, -2.887, 10.262], [-0.767, -7.714, 10.864], [7.338, -7.704, 10.875], [5.924, -3.158, 10.862], [1.692, -5.719, 11.481], [0.294, -1.158, 11.48], [3.1, -10.253, 11.452], [5.61, -9.541, 11.468], [4.193, -5.006, 11.464], [-2.501, -9.548, 11.486], [-0.811, -5.213, 11.981], [7.298, -5.22, 11.982], [0.595, -9.765, 11.984], [-2.558, -6.943, 12.537], [5.534, -6.946, 12.588], [4.127, -2.381, 12.562], [4.489, -12.276, 12.574], [3.102, -7.725, 12.616], [1.718, -3.16, 12.614], [0.673, -7.294, 13.349], [-0.754, -2.735, 13.336], [2.028, -11.814, 13.238], [4.536, -9.898, 13.755], [3.18, -5.347, 13.802], [-3.565, -9.894, 13.811], [-1.152, -9.054, 13.808], [-2.551, -4.532, 13.804], [5.557, -4.47, 13.728], [0.692, -4.738, 14.33], [8.764, -4.756, 14.316], [2.09, -9.314, 14.385], [-3.594, -7.373, 14.781], [4.513, -7.516, 14.882], [3.14, -2.876, 14.902], [-1.131, -6.552, 14.981], [6.975, -6.561, 14.964], [0.292, -11.178, 14.971], [2.033, -6.738, 15.376], [0.685, -2.273, 15.403], [3.384, -11.452, 15.224], [-0.817, -19.016, 16.725], [8.792, -16.76, 17.15], [4.436, -20.309, 16.985], [3.451, -15.089, 17.084], [1.747, -19.774, 17.003], [1.3, -13.693, 16.294], [6.84, -21.706, 17.22], [6.286, -15.621, 17.408], [1.16, -17.133, 16.769], [1.881, -11.15, 16.962], [6.519, -18.399, 16.847], [7.304, -13.365, 16.56], [4.758, -12.75, 17.264], [-0.673, -15.129, 17.406], [9.623, -13.894, 17.349], [3.786, -17.765, 17.235], [2.689, -12.759, 19.073], [7.181, -19.872, 19.506], [7.773, -14.28, 19.418], [2.103, -18.068, 19.443], [5.157, -13.702, 19.624], [-0.397, -17.193, 19.229], [10.078, -15.613, 19.549], [4.654, -19.054, 19.544], [5.233, -10.933, 19.354], [0.104, -13.759, 19.555], [10.372, -12.631, 19.545], [4.619, -16.364, 19.471], [2.171, -15.375, 19.505], [2.892, -9.803, 19.446], [7.205, -17.109, 19.531], [7.77, -11.668, 19.487], [5.968, -11.834, 21.856], [0.941, -15.251, 21.856], [10.722, -14.112, 21.856], [5.694, -17.529, 21.856], [3.592, -10.695, 21.856], [8.071, -18.668, 21.856], [8.345, -12.973, 21.856], [3.317, -16.39, 21.856], [3.454, -13.543, 21.856], [-1.573, -16.96, 21.856], [8.208, -15.821, 21.856], [3.18, -19.238, 21.856], [0.803, -18.099, 21.856], [1.078, -12.404, 21.856], [5.557, -20.376, 21.856], [5.831, -14.682, 21.856], [-0.827, -18.288, 24.171], [8.954, -17.149, 24.171], [3.927, -20.566, 24.171], [4.201, -14.872, 24.171], [1.55, -19.427, 24.171], [1.824, -13.732, 24.171], [6.303, -21.705, 24.171], [6.578, -16.01, 24.171], [1.687, -16.58, 24.171], [1.962, -10.885, 24.171], [6.441, -18.858, 24.171], [6.715, -13.163, 24.171], [4.338, -12.024, 24.171], [-0.69, -15.441, 24.171], [9.092, -14.302, 24.171], [4.064, -17.719, 24.171]]}, "work_of_adhesion_is_capped": "The calculated work to part is larger than the metal's own work of cohesion, so the work of adhesion is the latter. The work to part is the interface's, and a margin of under about 0.1 J/m² doesn't settle which would break first.", "notes_on_the_results": {"warnings": ["The first layer's atoms have moved sideways against one another by 0.6 Å in rms, so that layer has turned or rearranged under the rest of the film, and the results are for that structure. In PET-MAD this placing takes 2.99 J/m² to part, against a median of 2.95 for all 16.", "By PET-MAD's energies of known phases, these two would react, by 0.30 eV an atom. This is their contact before any new phase has grown."]}, "run_times": ["search of a film's placings with PET-MAD (145 atoms): 166 s on 16 vCPUs (Intel Xeon).", "r²SCAN+rVV10 relaxation of a slab, 6 runs (64 to 145 atoms): 54 to 2,370 s each on 16 vCPUs (AMD EPYC, Intel Xeon)."]}